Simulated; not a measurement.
{"formula": "CaAgZnF6", "space_group": "P4_2nm", "property": "vacancy", "of": {"defect": "Zn vacancy", "charge": 0}, "method": {"name": "r²SCAN supercell, relaxed in a fixed cell", "program": "dft", "known_error": "In 25 pure metals the vacancy's energy was 0.3 eV from the measured one on average and up to 1.1 eV off, and five vacancies other than O's in compounds with a gap were 0.2 to 1.1 eV too low; no alloy or metallic compound was checked, and of magnetic compounds only two oxides, whose O vacancies were 0.3 and 0.9 eV too high."}, "notes": ["Only the neutral defect was calculated, though in a crystal with a gap a charged one may cost less.", "The remaining notes are on the crystal's structure and ground state.", "r²SCAN can choose the wrong magnetic order, or give one to a crystal that really has none."], "caution": "The crystal's structure or ground state is in some doubt; see the notes after the results.", "structure": {"cell": {"a": 4.909, "c": 10.37}, "sites": [["Ag", "2a", 0, 0, 0], ["Ca", "2a", 0, 0, 0.3291], ["Zn", "2a", 0, 0, 0.6667], ["F", "4c", 0.1862, 0.1862, 0.8161], ["F", "4c", 0.1974, 0.1974, 0.5089], ["F", "4c", 0.2163, 0.2163, 0.166]], "relaxed_in": "r²SCAN", "starting_structure": "a calculated one from the Alexandria database"}, "values": {"formation_energy_with_its_atom_put_in_its_element_eV": null, "element_as": null, "change_of_net_moment_muB": null}, "ground_state": {"method": "r²SCAN", "program": "dft", "energy_above_hull_meV_per_atom": 75, "magnetic_order": "antiferromagnetic"}, "notes_on_the_results": {"notes": ["Its energy isn't settled. The crystal itself has a lower form, into which the defect lets it relax. With the atom put back, the supercell of 108 atoms relaxes to 3 meV per atom under the crystal, or 0.35 eV in all. There F has moved furthest, by 0.37 Å, and to within 0.1 Å the space group is P1. In a supercell of 108 atoms that repeats every 11.0 Å, the calculation gave 6.72 eV for the vacancy, against hcp Zn (space group P6_3/mmc). The vacancy is set against the supercell relaxed without it, which lies 0.35 eV under the undistorted crystal. A lone vacancy's energy in this crystal may be very different, so nothing here counts as a value. A learned potential (PET-OMat) finds the crystal itself ready to distort, as DFT does, so DFT started from the undistorted crystal. There was no general search for other minima, and one may be lower. Four further starting structures for DFT had a new bond between two of the vacancy's anions. One of those gave the lowest form, though those anions moved apart again. Its lead over the other forms may include the crystal's own gain.", "The remaining notes are on the crystal's structure and ground state.", "Without a U, the gap in r²SCAN of a compound with moments on an open d shell can be several times too narrow."]}, "run_times": {"this_property": ["The learned potential PET-OMat, relaxations of a supercell with a vacancy (107 atoms, 1 defect position): 3.4 min on 16 vCPUs (AMD EPYC).", "r²SCAN relaxation in a fixed cell, 6 runs (8 k-points, spin-polarised): from 12 min (108 atoms, 8 steps) to 20 min (107 atoms, 20 steps) on 16 vCPUs (Intel Xeon), summing to 97 min.", "r²SCAN single point, 7 runs (spin-polarised): from 28 s (36 atoms, 24 k-points) to 14 min (107 atoms, 36 k-points) on 16 vCPUs (Intel Xeon), summing to 46 min.", "Together these used 39 vCPU-hours.", "Its runs, timed or not, include those on the perfect crystal, but not any shared ones behind its element's energy."]}}